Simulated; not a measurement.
{"fragment": "CH2CNHCH2", "formula": "C3H5N", "face": "Ru(0001)", "about": "Part of a network of reactions for the thermal atomic layer deposition of Ru on itself. The slab was cut from the crystal at rev-vdW-DF2's lattice (a = 2.711, c = 4.276 Å), and is 6.4 Å thick, with its lowest 50% of atoms held. In rev-vdW-DF2's tests of this slab with Cl, CO and an adatom, a finer k-mesh than the energies' moved an energy of adsorption by up to 0.01 eV (0.5%), a wider cell (where the site was the same) by 0.01 eV (0.6%), and more held layers by 0.07 eV (3.3%), where the percentages are of those energies' mean size.", "method": "Plane-wave PAW DFT. rev-vdW-DF2 made the structures and vibrations, from starts that learned potentials proposed, and r²SCAN+rVV10, optB88-vdW and RPBE are single points on those structures. optB88-vdW is close kin to rev-vdW-DF2, so their agreement shows little, and RPBE has no dispersion, so it binds large fragments too weakly. A star marks what is adsorbed. Each fragment is alone in its cell on a clean face, where a film that grows is crowded and rough. Energies are electronic, with no zero-point energy unless they say so. The slab is Ru64, with its lowest 32 atoms held, in a cell of 1.02 nm² by 22.5 Å, with a dipole correction. Its k-mesh is 2×2 shifted for structures and 3×3 shifted for energies, which are extrapolated from a Gaussian smearing of 0.2 eV. Each energy had a search for lower electronic states. rev-vdW-DF2's also tested for a magnet, and the other methods have spin only where it found one. Free molecules and solids were relaxed in rev-vdW-DF2 too, in cells and meshes of their own, and each method has one cutoff for them and the slab. Atoms count as bonded within 1.22 times the sum of their covalent radii plus 0.1 Å, and hollows of different stacking aren't told apart. Wavenumbers are with the slab held still, so by the reduced mass the stretch of a bond to one of its atoms is too low, by up to about half where that atom is much the lighter.", "search": "The learned potential PET-MAD relaxed 56 starts, which were made by docking it at random sites. It then tried 32 changes to the lowest. Another learned potential relaxed 96 more starts. DFT relaxed 3 of the proposed structures.", "known_errors": ["Against 9 binding energies of H, O and small molecules on Ru, Rh and Ir, derived from measurements, the mean absolute error was 0.33 eV (29% of the mean size) in rev-vdW-DF2, 0.49 (43%) in r²SCAN+rVV10, 0.33 (29%) in optB88-vdW and 0.29 (25%) in RPBE. In rev-vdW-DF2, all of them were too strong. RPBE's error is mostly that of NH₃ and two alkanes, which it binds too weakly or not at all. In rev-vdW-DF2, 7 differences between them of over 0.2 eV (0.61 on average) were 25% off, and 100% had the right sign. So rev-vdW-DF2 missed our pass mark (0.2 eV and 25%, with differences under 50% off and 85% right in sign). Trends between faces are barely tested. No measured case had a halogen, a precursor or a large ligand, or was on Mo or a compound.", "A random 75 early fragments were searched again, about three times as hard and from another seed. In rev-vdW-DF2 that found a state over 0.1 eV lower (3% of a mean formation energy) in 6 of them, by at most 0.8 eV. The larger ones among them had had about 50 to 65 starts on PET-MAD, where later ones have 112."], "first_starts_that_became_something_else_on_PET-MAD": {"cyclo[C(CH2)CH2NH]*": 1}, "formation_energy_eV": {"reaction": "3 CH4(g) + NH3(g) → CH2CNHCH2* + 5 H2(g)", "rev-vdW-DF2": 2.22, "r²SCAN+rVV10": 2.48, "optB88-vdW": 2.31, "RPBE": 3.96, "range": "1.74 eV, 63% of their mean size (0.26 eV without RPBE)", "signs": "agree"}, "in_rev-vdW-DF2": {"bonded": "C to 1 Ru (×2); C to 3 Ru; N to 1 Ru", "bonds_to_the_slab_Å": {"C1–Ru(s)": [2.21], "C4–Ru(s)": [2.04, 2.4, 2.47], "N5–Ru(s)": [2.17], "C7–Ru(s)": [2.15]}, "own_bonds_Å": {"C1–H2": 1.09, "C1–H3": 1.1, "C1–C4": 1.43, "C4–N5": 1.42, "N5–H6": 1.03, "N5–C7": 1.48, "C7–H8": 1.1, "C7–H9": 1.1}, "bader_charge_e": -0.51, "bader_charges_e": {"C1": -0.15, "H2": 0.04, "H3": 0.02, "C4": 0.08, "N5": -1.03, "H6": 0.38, "C7": 0.12, "H8": 0.03, "H9": 0.01}, "work_function_eV": {"clean": 5.3, "with_it": 4.47}, "d_band_centre_of_the_bonded_atoms_when_clean_eV": -1.46, "largest_move_of_a_slab_atom_Å": 0.07, "wavenumbers_cm-1": "126 160 188 298 338 405 466 522 530 629 637 787 861 885 971 1040 1111 1173 1211 1359 1407 1411 2933 2958 2998 3047 3300", "poses_and_their_eV_above_it_on_the_structures_mesh": [["C to 1 Ru (×2); C to 3 Ru; N to 1 Ru", 0.0], ["C to 1 Ru (×2); C to 2 Ru; N to 1 Ru", 0.3]], "structure_Å": "C1 0.00 0.00 2.19; H2 0.87 0.61 2.44; H3 -0.15 -0.85 2.88; C4 -1.15 0.67 1.67; N5 -2.44 0.21 2.05; H6 -2.46 -0.49 2.81; C7 -3.53 1.21 2.08; H8 -3.23 2.09 2.67; H9 -4.41 0.73 2.53; Ru(s) 0.19 -0.49 0.05; Ru(s) -2.56 -0.50 0.01; Ru(s) -1.15 1.91 0.04; Ru(s) -3.88 1.83 0.05"}, "run_times": ["a search for a fragment's poses with the learned potential PET-MAD (73 atoms): 160 s on 16 vCPUs (AMD EPYC).", "relaxations with a learned potential, and not DFT (73 atoms): 14 s on one shared H100.", "rev-vdW-DF2 relaxation of a slab, 4 runs (64 to 73 atoms): 29 to 89 s each on 16 vCPUs (AMD EPYC).", "rev-vdW-DF2 single point on a slab, with a search for lower electronic states, 3 runs (64 to 73 atoms): 16 to 310 s each on 16 vCPUs (AMD EPYC).", "r²SCAN+rVV10 single point on a slab, with a search for lower electronic states, 2 runs (64 to 73 atoms): 103 to 130 s each on 16 vCPUs (AMD EPYC).", "optB88-vdW single point on a slab, with a search for lower electronic states, 2 runs (64 to 73 atoms): 32 to 70 s each on 16 vCPUs (AMD EPYC).", "RPBE single point on a slab, with a search for lower electronic states, 2 runs (64 to 73 atoms): 24 to 32 s each on 16 vCPUs (AMD EPYC).", "rev-vdW-DF2 force constants of an adsorbate by finite differences in the DFT code, 2 runs (73 atoms): 376 to 881 s each on 16 vCPUs (AMD EPYC, Intel Xeon)."]}